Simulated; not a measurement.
{"formula": "WO3", "space_group": "P2_1/c", "property": "Seebeck coefficient against doping and temperature", "of": {"carriers": "electrons"}, "method": {"name": "Boltzmann equation at a constant relaxation time, on r²SCAN's bands with spin–orbit coupling", "program": "The DFT code and BoltzTraP2 26.3.1", "known_error": "In our only tests with gaps over 1 eV in r²SCAN, on three oxides and TiCoSb, whose gaps reach 2.2 eV, it fell short of all 14 measured coefficients, typically by a third."}, "notes": ["BoltzTraP2 interpolated the bands from 435 k-points that symmetry leaves distinct, and misses further points near the edges by about 1 meV.", "Each mass is that of one parabolic band with as many electrons and the same conductivity or Seebeck coefficient.", "While one sign of carrier conducts, the coefficient depends on how the relaxation time changes with energy, and not on its length. The second set of values has scattering in proportion to the density of states, which in doped crystals missed measurements by more, nearly always falling short, and sometimes had the wrong sign.", "Doping only moves the Fermi level in the static crystal's bands, which is crude at 10²¹ per cm³. Phonon drag and polarons are left out, and whether the crystal can be so doped or so heated isn't calculated.", "The remaining notes are on the crystal's structure and ground state.", "The gap in r²SCAN is typically 20 to 30% too narrow, by our tests."], "caution": "Some of these results are doubtful; see the notes after them.", "values": {"net_doping_per_cm3": [1e+18, 1e+19, 1e+20, 1e+21], "seebeck_coefficient_microvolt_per_K": {"300 K": [-570, -373, -186, -39], "600 K": [-649, -451, -255, -85], "900 K": [-697, -499, -302, -126]}, "seebeck_coefficient_with_scattering_by_density_of_states_microvolt_per_K": {"300 K": [-517, -323, -157, -25], "600 K": [-617, -420, -228, -49], "900 K": [-660, -462, -265, -79]}, "seebeck_coefficient_by_axis_microvolt_per_K": {"best conducting": {"300 K": [-571, -373, -182, -35], "600 K": [-642, -444, -248, -74], "900 K": [-685, -487, -290, -111]}, "second": {"300 K": [-574, -378, -196, -41], "600 K": [-659, -461, -265, -85], "900 K": [-703, -504, -307, -123]}, "third": {"300 K": [-504, -307, -124, -124], "600 K": [-659, -464, -291, -269], "900 K": [-848, -652, -465, -289]}}, "conductivity_over_relaxation_time_1e18_per_ohm_m_s": {"300 K": [0.037, 0.37, 3.6, 35], "600 K": [0.036, 0.36, 3.6, 35], "900 K": [0.036, 0.36, 3.6, 34]}, "conductivity_over_relaxation_time_by_axis_1e18_per_ohm_m_s": {"best conducting": {"300 K": [0.066, 0.66, 6.5, 57], "600 K": [0.063, 0.63, 6.3, 55], "900 K": [0.059, 0.59, 5.9, 52]}, "second": {"300 K": [0.042, 0.41, 4.1, 48], "600 K": [0.044, 0.44, 4.4, 46], "900 K": [0.045, 0.45, 4.5, 45]}, "third": {"300 K": [0.0029, 0.028, 0.21, 1.2], "600 K": [0.002, 0.02, 0.18, 3.1], "900 K": [0.0029, 0.029, 0.3, 5.8]}}, "fermi_level_above_the_conduction_band_bottom_eV": {"300 K": [-0.1, -0.04, 0.03, 0.22], "600 K": [-0.26, -0.14, -0.02, 0.21], "900 K": [-0.44, -0.26, -0.08, 0.19]}, "conductivity_mass_in_electron_masses": {"300 K": [0.77, 0.77, 0.78, 0.8], "600 K": [0.78, 0.78, 0.78, 0.81], "900 K": [0.79, 0.79, 0.79, 0.82]}, "seebeck_mass_in_electron_masses": {"300 K": [1.8, 1.8, 1.8, 1.3], "600 K": [1.7, 1.7, 1.6, 1.5], "900 K": [1.6, 1.6, 1.6, 1.6]}, "highest_power_factor_over_relaxation_time_1e10_W_per_m_K2_s": {"300 K": 13, "600 K": 30, "900 K": 55}, "doping_at_that_power_factor_per_cm3": {"300 K": 2e+20, "600 K": 3e+20, "900 K": 1e+21}, "seebeck_coefficient_at_that_power_factor_microvolt_per_K": {"300 K": -143, "600 K": -158, "900 K": -126}, "gap_of_these_bands_eV": 2.17}, "structure": {"cell": {"a": 5.285, "b": 5.193, "c": 7.741, "beta": 91.37}, "sites": [["W", "4e", 0.2458, 0.2351, 0.2139], ["O", "4e", 0.0394, 0.5371, 0.2827], ["O", "4e", 0.2482, 0.1848, 0.4941], ["O", "4e", 0.4688, 0.5314, 0.7173]], "relaxed_in": "r²SCAN", "starting_structure": "a calculated one from the Materials Project"}, "ground_state": {"method": "r²SCAN", "program": "dft", "energy_above_hull_meV_per_atom": 0, "magnetic_order": "none"}, "notes_on_the_results": {"notes": ["The bands have a gap of 2.17 eV, against a gap of 2.22 eV without spin–orbit coupling.", "Within 0.3 eV of their bottom, the conduction bands have minima at a point near k = (0.06, 0, −0.04) (2 valleys) and at Γ (one valley, 0.27 eV higher). Here k is in the reciprocal axes of the conventional cell. Valleys with a barrier of under 15 meV between them count as one.", "The values without an axis are for grains of all orientations side by side. In so low a symmetry the axes are the conductivity's principal ones, which are found anew at each doping and temperature. It can conduct under 5% as well along the third as it does at best, so the coefficient there is of little use.", "The highest power factor is sought among the dopings of 10¹⁷ to 10²¹ per cm³ that give the coefficient the carriers' own sign, and leave the Fermi level within 0.5 eV of the gap. At 900 K it is still rising at one of those limits."]}, "run_times": {"this_property": ["r²SCAN+SOC single point with band energies, 3 runs (16 atoms, 48 k-points): from 41 s (bands at 63 k-points) to 99 s (bands at 206 k-points) on 16 vCPUs (AMD EPYC), summing to 3.9 min.", "BoltzTraP2, band interpolation and Boltzmann transport (16 atoms, 16 bands, 435 irreducible k-points): 7 s on 4 vCPUs (AMD EPYC).", "BoltzTraP2, band interpolation and search for valleys (16 atoms, 16 bands, 435 irreducible k-points): 4 s on 4 vCPUs (AMD EPYC).", "Together these used 63 vCPU-minutes."]}}